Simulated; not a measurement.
{"formula": "LaNiSb2", "space_group": "P4/nmm", "property": "phonon spectrum", "method": {"name": "harmonic phonons by finite displacements in r²SCAN", "program": "Our DFT code for the forces and phonopy 4.13 for the interpolation, with our own scripts for the force constants and sums", "known_error": "In our tests of r²SCAN, 11 of 136 crystals with a measured structure had an imaginary mode, and in 7 crystals whose lowest mode was at 20i to 73i cm⁻¹, VASP's lay within 9 cm⁻¹ of it."}, "notes": ["The force constants are from frozen waves at 7 distinct wavevectors, on a superlattice that is at least 12 Å across.", "The electrons are smeared by 0.15 eV, which weakens any anomaly that comes from the Fermi surface.", "The zone's boundary is listed only where a wave doubles the cell.", "In a metal an imaginary mode can depend on the functional: in our test on a compound without moments, one of about 70i cm⁻¹ in r²SCAN was a real 75 in PBEsol.", "The k-points can move a metal's low modes far: in our tests a denser mesh raised one by half in one metal, and made a large imaginary one real in another.", "The dispersion's lines are in the reciprocal axes of the conventional cell, and run from Γ up to the wave that doubles the primitive cell. A point with * is interpolated, which is least sure for the lowest branches, and can make a real mode imaginary.", "A negative frequency is an imaginary one.", "Wavevectors q are in the reciprocal axes of the conventional cell.", "The values leave out spin–orbit coupling."], "caution": "Some of these results are doubtful; see the notes after them.", "values": {"has_imaginary_modes": true, "most_imaginary_frequency_cm-1": -49, "most_imaginary_at": "q = (1/4, 1/4, 1/4)", "highest_frequency_cm-1": 203, "optical_frequencies_at_gamma_cm-1": [-39, -39, 60, 60, 71, 71, 90, 100, 100, 104, 109, 112, 112, 135, 135, 153, 176, 200, 200, 203, 203], "frequencies_at_zone_boundary_cm-1": {"Z": [-40, -40, 29, 29, 47, 47, 55, 60, 79, 79, 94, 94, 108, 115, 115, 115, 125, 137, 153, 177, 200, 200, 203, 203], "M": [-26, -26, 69, 69, 69, 69, 80, 80, 83, 83, 98, 98, 114, 114, 119, 119, 154, 154, 159, 159, 162, 162, 188, 188], "A": [-23, -23, 68, 68, 69, 69, 82, 82, 84, 84, 96, 96, 114, 114, 119, 119, 154, 154, 159, 159, 162, 162, 188, 188], "X": [50, 50, 61, 61, 80, 80, 91, 91, 105, 105, 113, 113, 114, 114, 122, 122, 131, 131, 180, 180, 182, 182, 201, 201], "R": [50, 50, 62, 62, 80, 80, 91, 91, 103, 103, 113, 113, 114, 114, 123, 123, 132, 132, 180, 180, 183, 183, 201, 201]}, "dispersion_cm-1": {"(ζ, 0, 0)": {"ζ = 0": [-39, -39, 0, 0, 0, 60, 60, 71, 71, 90, 100, 100, 104, 109, 112, 112, 135, 135, 153, 176, 200, 200, 203, 203], "ζ = 1/12*": [-39, -33, 17, 21, 27, 62, 62, 73, 73, 87, 101, 103, 104, 109, 112, 113, 135, 135, 153, 175, 200, 200, 202, 203], "ζ = 1/8*": [-39, -26, 25, 32, 40, 65, 65, 75, 75, 87, 100, 102, 107, 109, 112, 113, 134, 136, 153, 174, 200, 200, 202, 203], "ζ = 1/4*": [-33, 33, 46, 66, 67, 73, 77, 78, 83, 96, 96, 107, 108, 111, 116, 117, 133, 134, 158, 172, 198, 198, 200, 202], "ζ = 3/8*": [19, 54, 57, 66, 69, 87, 90, 91, 96, 100, 106, 110, 111, 112, 121, 123, 129, 132, 168, 174, 191, 192, 200, 202], "ζ = 1/2": [50, 50, 61, 61, 80, 80, 91, 91, 105, 105, 113, 113, 114, 114, 122, 122, 131, 131, 180, 180, 182, 182, 201, 201]}, "(ζ, ζ, 0)": {"ζ = 0": [-39, -39, 0, 0, 0, 60, 60, 71, 71, 90, 100, 100, 104, 109, 112, 112, 135, 135, 153, 176, 200, 200, 203, 203], "ζ = 1/8*": [-45, 30, 32, 37, 55, 63, 71, 71, 82, 85, 103, 105, 108, 110, 110, 116, 133, 137, 153, 173, 198, 201, 201, 202], "ζ = 1/4*": [-49, 53, 60, 60, 70, 73, 77, 81, 90, 97, 104, 107, 112, 116, 116, 117, 131, 139, 155, 165, 193, 195, 195, 197], "ζ = 3/8*": [-40, 33, 65, 69, 72, 76, 85, 86, 87, 89, 96, 104, 113, 114, 118, 125, 135, 146, 158, 159, 175, 181, 189, 191], "ζ = 1/2": [-26, -26, 69, 69, 69, 69, 80, 80, 83, 83, 98, 98, 114, 114, 119, 119, 154, 154, 159, 159, 162, 162, 188, 188]}, "(0, 0, ζ)": {"ζ = 0": [-39, -39, 0, 0, 0, 60, 60, 71, 71, 90, 100, 100, 104, 109, 112, 112, 135, 135, 153, 176, 200, 200, 203, 203], "ζ = 1/8*": [-39, -39, 9, 9, 15, 58, 58, 72, 72, 86, 99, 99, 106, 109, 113, 113, 133, 136, 153, 176, 200, 200, 203, 203], "ζ = 1/4*": [-39, -39, 18, 18, 30, 54, 54, 75, 75, 79, 98, 98, 109, 110, 114, 114, 130, 137, 153, 176, 200, 200, 203, 203], "ζ = 3/8*": [-40, -40, 25, 25, 45, 49, 49, 70, 78, 78, 95, 95, 108, 114, 115, 115, 127, 137, 153, 177, 200, 200, 203, 203], "ζ = 1/2": [-40, -40, 29, 29, 47, 47, 55, 60, 79, 79, 94, 94, 108, 115, 115, 115, 125, 137, 153, 177, 200, 200, 203, 203]}}, "density_of_states": {"bin_width_cm-1": 20, "percent_of_modes": [1, 2, 6, 14, 16, 20, 11, 4, 7, 12, 3], "percent_imaginary": 4.0}, "mean_frequency_cm-1": null, "zero_point_energy_meV_per_atom": null, "vibrational_entropy_J_per_K_mol_atoms": null, "isochoric_heat_capacity_J_per_K_mol_atoms": null}, "structure": {"origin_choice": 2, "cell": {"a": 4.421, "c": 10.089}, "sites": [["La", "2c", 0.25, 0.25, 0.2426], ["Ni", "2a", 0.75, 0.25, 0], ["Sb", "2b", 0.75, 0.25, 0.5], ["Sb", "2c", 0.25, 0.25, 0.8765]], "relaxed_in": "r²SCAN", "starting_structure": "a calculated one from the Materials Project"}, "ground_state": {"method": "r²SCAN", "program": "our DFT code", "energy_above_hull_meV_per_atom": 43, "magnetic_order": "none"}, "notes_on_the_results": {"notes": ["The imaginary modes weren't calculated again with more k-points, although too few can make one where the bands are steep.", "There are imaginary modes at 5 of the 7 wavevectors that were calculated. The lowest calculated mode is 49i cm⁻¹ at q = (1/4, 1/4, 1/4). It has 51% of its kinetic energy on Ni and 46% on Sb. Ni moves furthest. So the crystal, as calculated, would distort at 0 K, unless zero-point motion prevents it. Heat can make such a structure stable, which harmonic phonons can't show.", "The sums over the modes don't count as values, since they need every mode to be real. With every imaginary mode, which is 4.0% of all, taken as a real one of the same size, the sums over the zone give a mean frequency of 114 cm⁻¹, a zero-point energy of 21.1 meV per atom, and at 298 K an entropy of 43.1 and a heat capacity of 24.2 J/(K·mol of atoms)."]}, "run_times": {"this_property": ["Our DFT code, r²SCAN single point (8 atoms, 512 k-points): 28 s on 4 vCPUs (AMD EPYC).", "Our DFT code, r²SCAN single point, 30 runs: from 29 s (8 atoms, 512 k-points) to 2.7 min (32 atoms, 128 k-points) on 16 vCPUs, summing to 40 min.", "phonopy, phonon spectrum and thermal properties from given force constants (8 atoms): 2 s on 4 vCPUs (AMD EPYC).", "phonopy, phonon density of states from given force constants (8 atoms): 2 s on 4 vCPUs (AMD EPYC).", "phonopy, phonon dispersion from given force constants (8 atoms): 1 s on 4 vCPUs (AMD EPYC).", "Together these used 11 vCPU-hours."]}}